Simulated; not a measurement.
{"formula": "InGaP2", "space_group": "I-42d", "property": "dielectric response", "method": {"name": "r²SCAN perturbation theory, at 0 K", "program": "dft", "known_error": "In our tests against measurements, in r²SCAN, electronic permittivities of main-group and closed-shell compounds were typically 4% too high (65 crystals), and static ones under 20 were 4% off (85, mostly measured at room temperature)."}, "notes": ["The indices and the reflectance, at normal incidence, hold well below the gap and above the vibrations, and the polarisability is by Clausius and Mossotti's relation. A single permittivity is a mean over directions, and the single index and the reflectance follow from the mean electronic permittivity. The principal indices are listed lowest first, and the birefringence is their spread.", "Tensors have x along a and y in the plane of a and b, and a Born tensor is that of the atom at its site's listed position, with a row for each direction of the field.", "The listed frequencies are harmonic, at Γ and transverse, with each degenerate set given once. Stability away from Γ wasn't calculated.", "The static permittivity is for a cell that keeps its shape, so it leaves out any part from a piezoelectric strain.", "The remaining notes are on the crystal's structure and ground state.", "The gap in r²SCAN is typically 20 to 30% too narrow, by our tests."], "caution": "Some of these results are doubtful; see the notes after them.", "structure": {"cell": {"a": 5.69, "c": 11.279}, "sites": [["In", "4a", 0, 0, 0], ["Ga", "4b", 0, 0, 0.5], ["P", "8d", 0.2771, 0.25, 0.125]], "relaxed_in": "r²SCAN", "starting_structure": "a calculated one from the Alexandria database"}, "values": {"static_permittivity": 12.2, "electronic_permittivity": 9.6, "ionic_permittivity": 2.6, "refractive_index": 3.1, "principal_refractive_indices": [3.085, 3.105, 3.105], "birefringence": 0.02, "reflectance_below_the_gap": 0.262, "electronic_polarisability_Å3_per_formula_unit": 16.2, "static_permittivity_tensor": [[12.2, 0, 0], [0, 12.2, 0], [0, 0, 12.1]], "electronic_permittivity_tensor": [[9.64, 0, 0], [0, 9.64, 0], [0, 0, 9.51]], "born_charges_e": [{"site": "In", "mean": 2.5, "tensor": [[2.54, -0.08, 0], [0.08, 2.54, 0], [0, 0, 2.42]]}, {"site": "Ga", "mean": 2.28, "tensor": [[2.24, 0.09, 0], [-0.09, 2.24, 0], [0, 0, 2.35]]}, {"site": "P", "mean": -2.39, "tensor": [[-2.38, 0, 0], [0, -2.4, 0.16], [0, 0.11, -2.39]]}], "infrared_active_frequencies_cm-1": [82, 101, 125, 188, 317, 318, 331, 351, 372], "permittivity_that_each_adds": [0.0, 0.03, 0.05, 0.02, 0.66, 0.74, 0.85, 0.15, 0.1], "other_optical_frequencies_cm-1": [98, 219, 312, 313, 346, 366], "highest_polar_longitudinal_frequency_cm-1": 385}, "measured": ["Measured on InGaP2 (alloy, F-43m): highest zone-centre phonon 372 cm⁻¹ (infrared transmission).", "Measured on Ga0.5In0.5P (R3m): zone-centre LO phonon 380 cm⁻¹ (film, GaP-like LO mode, spontaneously ordered alloy, approximate, Raman scattering).", "Measured on Ga0.5In0.5P (R3m): zone-centre LO phonon 360 cm⁻¹ (film, InP-like LO mode, spontaneously ordered alloy, approximate, Raman scattering)."], "ground_state": {"method": "r²SCAN", "program": "dft", "energy_above_hull_meV_per_atom": 12, "magnetic_order": "none"}, "notes_on_the_results": {"notes": ["The k-mesh may be coarse for the vibrations. It wasn't refined further, since a small error in their forces would change the static permittivity by under 4%.", "Of the 2.60 that the ions add to the mean permittivity, 0.85 comes from the vibration at 331 cm⁻¹ (kinetic energy 77% P and 17% Ga), 0.74 from that at 318 cm⁻¹ (78% P and 12% In) and 0.66 from that at 317 cm⁻¹ (83% P and 14% In). The polar vibrations' mean frequency, weighted by what each adds and taken over inverse squares, is 323 cm⁻¹. That leaves out those under 188 cm⁻¹, which together add only 0.08.", "The lowest optical vibration's kinetic energy is 71% In, 15% Ga and 14% P, and the highest one's 84% P and 15% Ga.", "The remaining notes are on the crystal's structure and ground state.", "Learned potentials relaxed some other structures of this formula and put them higher, and DFT didn't calculate them, so one may still be lower."]}, "run_times": {"this_property": ["r²SCAN DFPT Γ-point phonons, permittivity and Born charges with their ground state (8 atoms, 75 k-points, 8×8×8 k-mesh for the density and further k-points of its own for the field's response): 34 s on 16 vCPUs (AMD EPYC)."]}}